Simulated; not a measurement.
{"formula": "Ca2UO5", "space_group": "P2_1/c", "property": "electric field gradients and quadrupole couplings", "method": {"name": "r²SCAN", "program": "dft", "known_error": "In our tests on 74 crystals, 83 quadrupole couplings of various elements lay typically 10% from the measured ones, and within 25% four times in five, though small ones can be far off."}, "notes": ["The gradients are for atoms at rest. Vzz is the tensor's principal value of largest size. A coupling is the size of eQVzz/h, for the isotope's tabulated quadrupole moment Q (Stone, IAEA, INDC(NDS)-0833, 2021). A site's number counts its element's sites in the structure's order. The gradients are calculated with harder PAW data than usual, which can change the gradients at elements other than U by about a tenth.", "Spin–orbit coupling is left out, which can move the gradients at and beside U. In our tests it moved some heavy elements' by next to nothing, and Bi's in Bi₂Se₃ by over half.", "The remaining notes are on the crystal's structure and ground state.", "Where empty 5f levels set the gap, that in r²SCAN can be far narrower than a hybrid functional's, and we haven't tested it against measurement.", "With spin–orbit coupling a gap in r²SCAN is usually too narrow, so it needn't be nearer the real one than the gap without."], "caution": "Some of these results are doubtful; see the notes after them.", "structure": {"cell": {"a": 7.895, "b": 5.453, "c": 11.4, "beta": 108.18}, "sites": [["Ca", "4e", 0.1531, 0.007, 0.3617], ["Ca", "4e", 0.3465, 0.5594, 0.182], ["U", "2a", 0, 0, 0], ["U", "2b", 0.5, 0, 0], ["O", "4e", 0.0531, 0.6715, 0.6733], ["O", "4e", 0.1174, 0.1929, 0.5706], ["O", "4e", 0.2497, 0.6836, 0.5032], ["O", "4e", 0.3788, 0.219, 0.8561], ["O", "4e", 0.4826, 0.7445, 0.8679]], "relaxed_in": "r²SCAN", "starting_structure": "a calculated one from the Materials Project"}, "values": {"sites": {"Ca1": {"Vzz_1e21_V_per_m2": -1.54, "asymmetry": 0.81, "isotope": "43Ca", "quadrupole_coupling_size_MHz": 1.52, "highest_NQR_line_MHz": 0.303}, "Ca2": {"Vzz_1e21_V_per_m2": 2.41, "asymmetry": 0.91, "isotope": "43Ca", "quadrupole_coupling_size_MHz": 2.38, "highest_NQR_line_MHz": 0.464}, "U1": {"Vzz_1e21_V_per_m2": -55.6, "asymmetry": 0.19, "Vzz_axis": "at 73° to its shortest bond (to O)"}, "U2": {"Vzz_1e21_V_per_m2": 53.3, "asymmetry": 0.58, "Vzz_axis": "at 61° to its shortest bond (to O)"}, "O1": {"Vzz_1e21_V_per_m2": -2.1, "asymmetry": 0.58, "isotope": "17O", "quadrupole_coupling_size_MHz": 1.3, "highest_NQR_line_MHz": 0.369}, "O2": {"Vzz_1e21_V_per_m2": -2.33, "asymmetry": 0.15, "isotope": "17O", "quadrupole_coupling_size_MHz": 1.44, "highest_NQR_line_MHz": 0.43}, "O3": {"Vzz_1e21_V_per_m2": -1.17, "asymmetry": 0.84, "isotope": "17O", "quadrupole_coupling_size_MHz": 0.724, "highest_NQR_line_MHz": 0.196}, "O4": {"Vzz_1e21_V_per_m2": -1.89, "asymmetry": 0.25, "isotope": "17O", "quadrupole_coupling_size_MHz": 1.17, "highest_NQR_line_MHz": 0.348}, "O5": {"Vzz_1e21_V_per_m2": -1.56, "asymmetry": 0.89, "isotope": "17O", "quadrupole_coupling_size_MHz": 0.965, "highest_NQR_line_MHz": 0.26}}}, "ground_state": {"method": "r²SCAN", "program": "dft", "energy_above_hull_meV_per_atom": 26, "magnetic_order": "none"}, "notes_on_the_results": {"notes": ["Where the asymmetry is near 1, Vzz's sign and axis say little."]}, "run_times": {"this_property": ["r²SCAN single point with electric field gradients (32 atoms, 96 k-points, 800 eV cutoff): 74 s on 16 vCPUs (AMD EPYC)."]}}